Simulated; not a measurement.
{"formula": "Ba2SrO3", "space_group": "Immm", "property": "band gap", "method": {"name": "HSE06, without phonons or spin–orbit coupling, but for the values that name the coupling", "program": "dft", "known_error": "In our tests on 150 semiconductors to which it gave 1 to 4 eV, HSE06 missed the measured gap by 0.3 eV on average, and was up to about 1 eV too narrow in ionic ones."}, "notes": ["Coordinates of k are in the reciprocal axes of the conventional cell."], "structure": {"cell": {"a": 3.812, "b": 5.418, "c": 11.556}, "sites": [["Ba", "4i", 0, 0, 0.3346], ["Sr", "2a", 0, 0, 0], ["O", "2d", 0.5, 0, 0.5], ["O", "4j", 0.5, 0, 0.154]], "relaxed_in": "r²SCAN", "starting_structure": "a calculated one from the Alexandria database"}, "values": {"band_gap_eV": 3.54, "gap_type": "direct", "valence_top_at": "zone-boundary point k = (0, 0, 1)", "conduction_bottom_at": "zone-boundary point k = (0, 0, 1)", "least_direct_gap_eV": 3.54, "band_gap_with_spin_orbit_eV": 3.52}, "ground_state": {"method": "r²SCAN", "program": "dft", "energy_above_hull_meV_per_atom": 21, "band_gap_eV": 2.58, "magnetic_order": "none"}, "notes_on_the_results": {"notes": ["The gap with spin–orbit coupling is HSE06's, less the 0.02 eV that the coupling takes from the gap in r²SCAN on this structure."]}, "run_times": {"this_property": ["HSE06 single point (6 atoms, 72 k-points): 9 s on 16 vCPUs (AMD EPYC).", "r²SCAN+SOC single point with band energies (6 atoms, 72 k-points, with a search for the band edges): 26 s on 16 vCPUs (AMD EPYC).", "Together these used 9.3 vCPU-minutes.", "Of these, the runs added for a study of the band edges with spin–orbit coupling used 6.9 vCPU-minutes."]}}